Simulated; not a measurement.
{"formula": "Cs3Ce2AgS6", "space_group": "C2/m", "property": "spin–orbit splittings at the band edges", "method": {"name": "r²SCAN with spin–orbit coupling", "program": "dft", "known_error": "In our tests on 11 semiconductors with no atom heavier than tellurium, r²SCAN's split-off energies were typically 5% under the measured ones (in Carrier and Wei, arXiv:cond-mat/0403409), while its gaps are usually too narrow, and its spin splittings have had only one test against measurement (Sakano et al., arXiv:1205.3005)."}, "notes": ["The bands, and so the gap, were made self-consistent with spin–orbit coupling, with no atom moved.", "The crystal has an inversion, which with time reversal keeps every level twofold, so no band's spins are split.", "Coordinates of k are in the reciprocal axes of the conventional cell.", "The remaining notes are on the crystal's structure and ground state.", "r²SCAN leaves the 4f electron of trivalent Ce at the Fermi level, which can make an insulator a metal. A partly filled 4f shell has several states in r²SCAN, and a calculation can end in one that is up to 0.1 eV per atom above the lowest.", "r²SCAN+rVV10 puts Cu's and Ag's filled d levels too high, so such a compound's gap is typically 0.6 to 1.1 eV too narrow, and can close."], "caution": "The crystal's structure or ground state is in some doubt; see the notes after the results.", "values": {"r²SCAN_gap_without_the_coupling_eV": 0.92, "r²SCAN_gap_with_the_coupling_eV": 0.83, "valence_top_at": "near k = (0.21, 0.04, −0.29)", "conduction_bottom_at": "near k = (0, 0.17, 0.5)", "valence_spin_splitting_meV": 0, "valence_spin_splitting_coefficient_α_eV_Å": 0, "conduction_spin_splitting_meV": 0, "conduction_spin_splitting_coefficient_α_eV_Å": 0}, "structure": {"cell": {"a": 7.063, "b": 12.393, "c": 8.306, "beta": 106.07}, "sites": [["Cs", "2a", 0, 0, 0], ["Cs", "4g", 0, 0.344, 0], ["Ag", "2d", 0, 0.5, 0.5], ["Ce", "4h", 0, 0.1668, 0.5], ["S", "4i", 0.2154, 0, 0.6779], ["S", "8j", 0.2391, 0.322, 0.6887]], "relaxed_in": "r²SCAN+rVV10", "starting_structure": "a calculated one from the Alexandria database"}, "ground_state": {"method": "r²SCAN+rVV10", "program": "dft", "energy_above_hull_meV_per_atom": 61, "magnetic_order": "none"}, "notes_on_the_results": {"notes": ["Without the coupling, neither edge is a threefold level that lies clear of the other bands, so no split-off energy is given.", "The remaining notes are on the crystal's structure and ground state.", "Its Ce comes out tetravalent, with no moment, which is doubtful in a compound without N, O, F or Cl: in our tests Ce was trivalent in all 30 such compounds that had a gap and a measured structure, though most of their formulas ask for that. So the real crystal, if it exists, may have moments on Ce, and then a narrower gap or none, whatever the method's usual error."]}, "run_times": {"this_property": ["r²SCAN single point, 2 runs (12 atoms): 13 s (30 k-points) and 32 s (108 k-points) on 4 vCPUs (Intel Xeon).", "r²SCAN single point with band energies, 3 runs (12 atoms, 80 k-points): from 8 s (bands at 54 k-points) to 24 s (bands at 130 k-points) on 16 vCPUs, summing to 49 s.", "r²SCAN single point with band energies (12 atoms, 80 k-points, bands at 15 k-points): 29 s on 4 vCPUs (Intel Xeon).", "r²SCAN+SOC single point with band energies (12 atoms, 48 k-points, with a search for the band edges over many further k-points): 31 s on 16 vCPUs (Intel Xeon).", "Together these used 26 vCPU-minutes."]}}